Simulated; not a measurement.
{"formula": "SrIn2I4", "space_group": "C2/m", "property": "electric field gradients and quadrupole couplings", "method": {"name": "r²SCAN+rVV10", "program": "dft", "known_error": "In our tests on 74 crystals, 83 quadrupole couplings of various elements lay typically 10% from the measured ones, and within 25% four times in five, though small ones can be far off."}, "notes": ["The gradients are for atoms at rest. Vzz is the tensor's principal value of largest size. A coupling is the size of eQVzz/h, for the isotope's tabulated quadrupole moment Q (Stone, IAEA, INDC(NDS)-0833, 2021). A site's number counts its element's sites in the structure's order.", "Spin–orbit coupling is left out, which can move the gradients at and beside In and I. In our tests it moved some heavy elements' by next to nothing, and Bi's in Bi₂Se₃ by over half.", "The remaining notes are on the crystal's structure and ground state.", "The gap of a halide in r²SCAN+rVV10 is typically 25 to 35% too narrow, by our tests."], "caution": "Some of these results are doubtful; see the notes after them.", "values": {"sites": {"Sr": {"Vzz_1e21_V_per_m2": -2.35, "asymmetry": 0.44, "isotope": "87Sr", "quadrupole_coupling_size_MHz": 17.3, "highest_NQR_line_MHz": 2.84}, "In": {"Vzz_1e21_V_per_m2": 1.24, "asymmetry": 0.98, "isotope": "115In", "quadrupole_coupling_size_MHz": 23.1, "highest_NQR_line_MHz": 3.54}, "I1": {"Vzz_1e21_V_per_m2": -5.59, "asymmetry": 0.57, "Vzz_axis": "at 21° to its shortest bond (to Sr)", "isotope": "127I", "quadrupole_coupling_size_MHz": 92.9, "highest_NQR_line_MHz": 26.4}, "I2": {"Vzz_1e21_V_per_m2": 2.58, "asymmetry": 0.37, "Vzz_axis": "at 68° to its shortest bond (to Sr)", "isotope": "127I", "quadrupole_coupling_size_MHz": 43.0, "highest_NQR_line_MHz": 12.6}}}, "structure": {"cell": {"a": 15.243, "b": 4.735, "c": 10.354, "beta": 128.53}, "sites": [["Sr", "2a", 0, 0, 0], ["In", "4i", 0.4108, 0, 0.302], ["I", "4i", 0.0856, 0, 0.3746], ["I", "4i", 0.324, 0, 0.9203]], "relaxed_in": "r²SCAN+rVV10", "starting_structure": "a calculated one from the Alexandria database"}, "ground_state": {"method": "r²SCAN+rVV10", "program": "dft", "energy_above_hull_meV_per_atom": 40, "magnetic_order": "none"}, "notes_on_the_results": {"notes": ["By Löwdin's projections, I1's p orbital along the axis of Vzz holds 1.81 electrons, and the two across it 1.74 each on average; I2's p orbital along the axis of Vzz holds 1.73 electrons, and the two across it 1.77 each on average. These counts move charge from anions to cations, so they compare only between sites with like neighbours, and to about 0.03 electron. In our tests an imbalance of under 0.2 electron followed the gradient poorly.", "Where the asymmetry is near 1, Vzz's sign and axis say little."]}, "run_times": {"this_property": ["r²SCAN+rVV10 single point with electric field gradients (7 atoms, 144 k-points): 32 s on 4 vCPUs (Intel Xeon).", "r²SCAN+rVV10 single point (7 atoms, 144 k-points): 43 s on 4 vCPUs (Intel Xeon).", "Together these used 5.0 vCPU-minutes."]}}